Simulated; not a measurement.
{"formula": "C6H8Cl8N4Pt", "space_group": "Pnnm", "property": "band gap", "method": {"name": "HSE06, without phonons or spin–orbit coupling, but for the values that name the coupling", "program": "dft", "known_error": ""}, "notes": ["If this gap lies between the filled and the empty d levels of Pt, excitations within that shell can absorb light far below it.", "HSE06's band edges were sought on its k-mesh, at points where the ground state's bands lie at or near their edges, and where its own levels pointed to a narrower gap. So a place that symmetry doesn't fix is usually taken from those bands, and is only rough.", "The change that spin–orbit coupling makes to the gap is from HSE06 made self-consistent with it.", "Coordinates of k are in the reciprocal axes of the conventional cell."], "values": {"band_gap_eV": 3.35, "gap_type": "indirect", "valence_top_at": "near k = (0.27, 0, 0)", "conduction_bottom_at": "zone-boundary point k = (0.5, 0, 0.5)", "least_direct_gap_eV": 3.39, "least_direct_gap_at": "near k = (0.27, 0, 0)", "band_gap_with_spin_orbit_eV": 3.39, "gap_type_with_spin_orbit": "direct, or nearly so", "least_direct_gap_with_spin_orbit_eV": 3.39}, "structure": {"cell": {"a": 7.508, "b": 15.422, "c": 6.804}, "sites": [["Pt", "2a", 0, 0, 0], ["C", "4g", 0.2441, 0.3167, 0], ["C", "4g", 0.4419, 0.2107, 0], ["C", "4g", 0.4688, 0.7126, 0], ["N", "4g", 0.2633, 0.2308, 0], ["N", "4g", 0.4053, 0.3522, 0], ["H", "4g", 0.1581, 0.1884, 0], ["H", "4g", 0.3289, 0.6981, 0], ["H", "4g", 0.4296, 0.417, 0], ["H", "4g", 0.4878, 0.1446, 0], ["Cl", "4g", 0.0499, 0.3697, 0], ["Cl", "4g", 0.115, 0.8592, 0], ["Cl", "8h", 0.2064, 0.0371, 0.2414]], "relaxed_in": "r²SCAN+rVV10", "starting_structure": "a measured one from the Crystallography Open Database"}, "ground_state": {"method": "r²SCAN+rVV10", "program": "dft", "energy_above_hull_meV_per_atom": 136, "band_gap_eV": 2.37, "band_gap_with_spin_orbit_eV": 2.26, "magnetic_order": "none"}, "run_times": {"this_property": ["HSE06 single point with band energies, 2 runs (54 atoms): 29 s (8 k-points, bands at 1 k-point) and 55 s (18 k-points, bands at 7 k-points) on 32 vCPUs (Intel Xeon).", "HSE06+SOC single point with band energies (54 atoms, 8 k-points, bands at 1 k-point): 3.2 min on 32 vCPUs (Intel Xeon).", "Together these used 2.5 vCPU-hours."]}}